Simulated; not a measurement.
{"formula": "KMnO4", "space_group": "Pnma", "property": "electric field gradients and quadrupole couplings", "method": {"name": "r²SCAN", "program": "dft", "known_error": "In our tests on 74 crystals, 83 quadrupole couplings of various elements lay typically 10% from the measured ones, and within 25% four times in five, though small ones can be far off."}, "notes": ["The gradients are for atoms at rest. Vzz is the tensor's principal value of largest size. A coupling is the size of eQVzz/h, for the isotope's tabulated quadrupole moment Q (Stone, IAEA, INDC(NDS)-0833, 2021). A site's number counts its element's sites in the structure's order.", "The remaining notes are on the crystal's structure and ground state.", "The gap in r²SCAN is typically 20 to 30% too narrow, by our tests."], "values": {"sites": {"K": {"Vzz_1e21_V_per_m2": 1.29, "asymmetry": 0.56, "isotope": "39K", "quadrupole_coupling_size_MHz": 1.88, "highest_NQR_line_MHz": 0.99}, "Mn": {"Vzz_1e21_V_per_m2": -0.34, "asymmetry": 0.05, "Vzz_axis": "at 31° to its shortest bond (to O)", "isotope": "55Mn", "quadrupole_coupling_size_MHz": 2.69, "highest_NQR_line_MHz": 0.808}, "O1": {"Vzz_1e21_V_per_m2": 4.9, "asymmetry": 0.11, "isotope": "17O", "quadrupole_coupling_size_MHz": 3.03, "highest_NQR_line_MHz": 0.907}, "O2": {"Vzz_1e21_V_per_m2": 4.7, "asymmetry": 0.08, "isotope": "17O", "quadrupole_coupling_size_MHz": 2.91, "highest_NQR_line_MHz": 0.871}, "O3": {"Vzz_1e21_V_per_m2": 5.33, "asymmetry": 0.14, "isotope": "17O", "quadrupole_coupling_size_MHz": 3.3, "highest_NQR_line_MHz": 0.986}}}, "structure": {"cell": {"a": 9.041, "b": 5.645, "c": 7.362}, "sites": [["K", "4c", 0.1817, 0.25, 0.1571], ["Mn", "4c", 0.0625, 0.25, 0.6925], ["O", "4c", 0.1869, 0.25, 0.5394], ["O", "4c", 0.4025, 0.25, 0.8973], ["O", "8d", 0.081, 0.0192, 0.8164]], "relaxed_in": "r²SCAN", "starting_structure": "a measured one from the Crystallography Open Database"}, "measured": ["The measured quadrupole coupling of its Mn atoms is 1.95 MHz, for ⁵⁵Mn, at 153 K, by nuclear magnetic resonance, on a powder (Schurko et al., The Journal of Physical Chemistry A, 2001)."], "ground_state": {"method": "r²SCAN", "program": "dft", "energy_above_hull_meV_per_atom": 25, "magnetic_order": "none"}, "notes_on_the_results": {"notes": ["Among the atoms of Mn, Vzz lies along 2 different directions.", "By Löwdin's projections, Mn's d orbitals hold 5.17 electrons, and dxy + dx²−y² − (dxz + dyz)/2 − dz² is 0.00, with z along the axis of Vzz. These counts move charge from anions to cations, so they compare only between sites with like neighbours, and to about 0.03 electron. A positive imbalance makes Vzz more positive, but uneven p orbitals, which aren't counted, often outweigh it."]}, "run_times": {"this_property": ["r²SCAN single point with electric field gradients (24 atoms, 96 k-points): 31 s on 4 vCPUs (AMD EPYC).", "r²SCAN single point (24 atoms, 96 k-points): 49 s on 4 vCPUs (AMD EPYC).", "Together these used 5.3 vCPU-minutes."]}}